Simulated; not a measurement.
{"formula": "YGeS3", "space_group": "P2_1/c", "property": "spin–orbit splittings at the band edges", "method": {"name": "r²SCAN with spin–orbit coupling", "program": "dft", "known_error": "In our tests on 11 semiconductors with no atom heavier than tellurium, r²SCAN's split-off energies were typically 5% under the measured ones (in Carrier and Wei, arXiv:cond-mat/0403409), while its gaps are usually too narrow, and its spin splittings have had only one test against measurement (Sakano et al., arXiv:1205.3005)."}, "notes": ["The bands, and so the gap, were made self-consistent with spin–orbit coupling, with no atom moved.", "The crystal has an inversion, which with time reversal keeps every level twofold, so no band's spins are split.", "Coordinates of k are in the reciprocal axes of the conventional cell.", "The remaining notes are on the crystal's structure and ground state.", "The gap in r²SCAN is typically 20 to 30% too narrow, by our tests."], "values": {"r²SCAN_gap_without_the_coupling_eV": 2.22, "r²SCAN_gap_with_the_coupling_eV": 2.22, "valence_top_at": "Γ", "conduction_bottom_at": "zone-boundary point k = (0.5, 0, 0)", "valence_spin_splitting_meV": 0, "valence_spin_splitting_coefficient_α_eV_Å": 0, "conduction_spin_splitting_meV": 0, "conduction_spin_splitting_coefficient_α_eV_Å": 0}, "structure": {"cell": {"a": 6.556, "b": 7.114, "c": 11.423, "beta": 123.08}, "sites": [["Y", "4e", 0.2056, 0.1228, 0.2579], ["Ge", "4e", 0.1508, 0.6104, 0.0683], ["S", "4e", 0.0752, 0.1682, 0.9188], ["S", "4e", 0.277, 0.6977, 0.9326], ["S", "4e", 0.4275, 0.03, 0.7632]], "relaxed_in": "r²SCAN", "starting_structure": "a calculated one from the Alexandria database"}, "ground_state": {"method": "r²SCAN", "program": "dft", "energy_above_hull_meV_per_atom": 65, "magnetic_order": "none"}, "notes_on_the_results": {"notes": ["Without the coupling, neither edge is a threefold level that lies clear of the other bands, so no split-off energy is given."]}, "run_times": {"this_property": ["r²SCAN+SOC single point with band energies (20 atoms, 24 k-points, with a search for the band edges over many further k-points): 20 s on 16 vCPUs (AMD EPYC)."]}}